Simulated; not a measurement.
{"formula": "AgMgPO4", "space_group": "I-4", "property": "Pockels effect", "method": {"name": "r²SCAN perturbation theory for χ⁽²⁾, the Raman tensors, the Born charges and the vibrations at Γ, in a clamped cell at 0 K and at low optical frequency", "program": "The DFT code, with our own scripts for combining those by Veithen, Gonze and Ghosez's formula", "known_error": "In our tests on ten bulk crystals with gaps over 1.5 eV in r²SCAN, a main entry was typically 16% from the measured one and 0.6 to 1.3 times it, but three or four times off against films of AlN and GaN, and other entries were rougher."}, "notes": ["r is in Voigt's notation, with x, y and z along a, b and c. Symmetry gives the entries that aren't listed, and all change sign in the inverted crystal.", "Each largest value is over all polarisations of the light and directions of the field. The field's sense, which isn't given, is the one that makes r positive, and its parts' signs follow that.", "A field E changes the refractive index n by −n³rE/2.", "The remaining notes are on the crystal's structure and ground state.", "r²SCAN puts Cu's and Ag's filled d levels too high, so such a compound's gap is typically 0.8 to 1.5 eV too narrow, and can close."], "caution": "The crystal's structure or ground state is in some doubt; see the notes after the results.", "values": {"largest_r_pm_per_V": 3.18, "largest_n3r_pm_per_V": 13.6, "largest_n3r_over_the_permittivity_along_the_field_pm_per_V": 2.27, "of_the_largest_r": {"light_polarised": "at θ = 71° from z and φ = −6° from x", "field": "at θ = 28° from z and φ = −7° from x", "electrons_part_pm_per_V": 0.56, "ions_part_pm_per_V": 2.62, "clamped_permittivity_along_the_field": 6.31, "vibrations_that_give_most": [{"frequency_cm-1": 82, "part_pm_per_V": 1.97, "kinetic_energy": "52% on Ag, 26% on O, 11% on Mg and 11% on P"}, {"frequency_cm-1": 97, "part_pm_per_V": 0.45, "kinetic_energy": "48% on O, 38% on Ag and 11% on P"}]}, "of_the_largest_n3r_over_the_permittivity": {"light_polarised": "at θ = 57° from z and φ = −6° from x", "field": "at θ = 56° from z and φ = −7° from x", "refractive_index": 1.624, "r_pm_per_V": 3.04, "electrons_part_pm_per_V": 0.59, "ions_part_pm_per_V": 2.45, "clamped_permittivity_along_the_field": 5.73, "vibrations_that_give_most": [{"frequency_cm-1": 97, "part_pm_per_V": 1.16, "kinetic_energy": "48% on O, 38% on Ag and 11% on P"}, {"frequency_cm-1": 82, "part_pm_per_V": 0.98, "kinetic_energy": "52% on Ag, 26% on O, 11% on Mg and 11% on P"}]}, "r_pm_per_V": {"r13": 3.08, "r51": 2.32, "r63": -0.66, "r41": -0.53}, "electrons_parts_pm_per_V": {"r13": 0.54, "r51": 0.54, "r63": 0.06, "r41": 0.06}, "ions_parts_pm_per_V": {"r13": 2.54, "r51": 1.79, "r63": -0.72, "r41": -0.59}, "refractive_indices_for_light_polarised": {"across c": 1.622, "along c": 1.628}}, "structure": {"cell": {"a": 5.133, "c": 7.637}, "sites": [["Ag", "2a", 0, 0, 0], ["Mg", "2b", 0, 0, 0.5], ["P", "2c", 0, 0.5, 0.25], ["O", "8g", 0.133, 0.2917, 0.3646]], "relaxed_in": "r²SCAN", "starting_structure": "a calculated one from the Alexandria database"}, "ground_state": {"method": "r²SCAN", "program": "dft", "energy_above_hull_meV_per_atom": 38, "magnetic_order": "none"}, "notes_on_the_results": {"notes": ["The electrons' response keeps r²SCAN's own gap, which is about 2.9 eV on its k-mesh, though a mesh can miss the band edges. The cell is clamped, as above its acoustic resonances, so the part that a piezoelectric strain adds is left out.", "The product n³r is largest for about the same light and field as r.", "The remaining notes are on the crystal's structure and ground state.", "The crystal lies 38 meV per atom above another structure of this formula, one built by analogy with a form of AgCoPO₄, in space group P-1."]}, "run_times": {"this_property": ["r²SCAN DFPT Raman tensors and χ⁽²⁾ with their ground state (7 atoms, 3×3×3 k-mesh, 5×5×5 k-mesh for the density and further k-points of its own for the field's response): 16 s on 16 vCPUs (AMD EPYC).", "r²SCAN DFPT Γ-point phonons, permittivity and Born charges with their ground state (7 atoms, 5×5×5 k-mesh, further k-points of its own for the field's response): 13 s on 16 vCPUs (AMD EPYC).", "Together these used 7.7 vCPU-minutes."]}}